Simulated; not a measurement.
{"formula": "Zr6GeTe2", "space_group": "P-62m", "property": "magnetic moments under pressure", "method": {"name": "r²SCAN, from cells of slightly less and more volume with the shape and atoms relaxed, at 0 K", "program": "dft", "known_error": "In our tests of r²SCAN on three strongly magnetic metals, the net moment's fall with pressure was within 12% of the measured one in two of them, but three times too small in YFe₂, and in 29 crystals whose d ln m/d ln V was 1 or more, another meta-GGA found no magnetic order in half, and typically differed by a factor of two in the rest."}, "notes": ["The values leave out spin–orbit coupling."], "caution": "Some of these results are doubtful; see the notes after them.", "structure": {"cell": {"a": 7.612, "c": 3.901}, "sites": [["Zr", "3f", 0.4036, 0, 0], ["Zr", "3g", 0.7536, 0, 0.5], ["Ge", "1a", 0, 0, 0], ["Te", "2d", "1/3", "2/3", 0.5]], "relaxed_in": "r²SCAN", "starting_structure": "a guess, made by putting other elements into another crystal's structure, and relaxing or resizing it with learned potentials"}, "values": {"log_moment_slope_with_log_volume": 0.84, "hydrostatic_bulk_modulus_GPa": 121}, "ground_state": {"method": "r²SCAN", "program": "dft", "energy_above_hull_meV_per_atom": 38, "magnetic_order": "ferromagnetic"}, "notes_on_the_results": {"notes": ["With 2% less and more volume (steps of 0.02 in ln V), and the shape and atoms relaxed, in the same magnetic order, the pressure changes by +2.52 and −2.31 GPa, which is a bulk modulus of 121 GPa. Each 1% of volume changes a by 0.32% and c by 0.37%.", "The integral of the spin density's size, which is 0.14 μB per atom, changes by −1.69% when squeezed and by +1.66% when stretched, so d ln m/d ln V is 0.84. The net moment changes by −0.018 and +0.018 μB per formula unit.", "Its elastic constants didn't settle whether the structure is mechanically stable, and these results are for it with its symmetry kept.", "The remaining notes are on the crystal's structure and ground state.", "DFT often gives a metal weak moments that the real one lacks, so this one's may not be real."]}, "run_times": {"this_property": ["r²SCAN relaxation in a fixed cell, 5 runs (9 atoms, 637 k-points, spin-polarised): from 20 s (1 step) to 40 s (4 steps) on 16 vCPUs (AMD EPYC), summing to 2.6 min."]}}